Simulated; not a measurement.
{"formula": "CaAgBiF6", "space_group": "P4_2nm", "property": "relaxed structure and formation energy", "method": {"name": "r²SCAN", "program": "dft", "known_error": "On oxides and halides in our tests, it missed measured formation enthalpies by 0.07 eV per atom and volumes by 1% on average. Its competing phases and elements may have used any of our builds. Put on one zero, their energies agreed within 0.13 meV per atom in nine of ten, but about one magnetic run in fifty ended in another state."}, "notes": ["A learned potential took the relaxation's first steps, and DFT finished it. No distortion of lower symmetry was looked for, except any that an order of spins or orbitals brings, so the crystal may be unstable against one.", "The values with spin–orbit coupling rest on a further run, with no atom moved. All the others leave it out. In our tests on four compounds of Pb, formation energies lay 0.12 eV per atom below measured enthalpies on average without the coupling, and 0.03 below with it.", "The hull is built from a list of measured and predicted phases of these elements, in the same method. Most of those were relaxed by a learned potential and then loosely by DFT, which in a few left the potential's cell as it was.", "In our tests the cohesive energies of 22 transition metals missed by 0.4 eV per atom on average, and a compound carries its elements' errors in proportion.", "Without spin–orbit coupling, which lowers free atoms of Tl, Pb, Bi and Po, the cohesive energy is too high.", "A label such as F1 counts that element's sites, in the structure's order.", "The formation energy is relative to fcc Ag, fcc Ca, rhombohedral Bi and F₂ molecules.", "Our list of phases has no other structure of this formula, so none was compared.", "r²SCAN puts Cu's and Ag's filled d levels too high, so such a compound's gap is typically 1 to 2 eV too narrow, and can close.", "With spin–orbit coupling a gap in r²SCAN is usually too narrow, so it needn't be nearer the real one than the gap without."], "structure": {"cell": {"a": 5.298, "c": 11.082}, "sites": [["Ag", "2a", 0, 0, 0], ["Ca", "2a", 0, 0, 0.3338], ["Bi", "2a", 0, 0, 0.6653], ["F", "4c", 0.1846, 0.1846, 0.4969], ["F", "4c", 0.1998, 0.1998, 0.1816], ["F", "4c", 0.1999, 0.1999, 0.8156]], "relaxed_in": "r²SCAN", "before_relaxation": {"source": "a calculated one from the Alexandria database", "space_group": "P4_2nm", "cell": {"a": 5.405, "c": 11.117}, "sites": [["Ag", "2a", 0, 0, 0], ["Ca", "2a", 0, 0, 0.3326], ["Bi", "2a", 0, 0, 0.6659], ["F", "4c", 0.1823, 0.1823, 0.4985], ["F", "4c", 0.2025, 0.2025, 0.1816], ["F", "4c", 0.2025, 0.2025, 0.8153]]}}, "values": {"formation_energy_eV_per_atom": -2.751, "energy_above_hull_meV_per_atom": 88, "cohesive_energy_eV_per_atom": 4.14, "band_gap_eV": 3.74, "gap_is_direct": false, "least_direct_gap_eV": 3.77, "density_g_per_cm3": 5.03, "volume_Å3_per_atom": 17.28, "magnetic_order": "none", "formation_energy_with_spin_orbit_eV_per_atom": -2.684, "band_gap_with_spin_orbit_eV": 3.11, "least_direct_gap_with_spin_orbit_eV": 3.13, "dimensions_of_bonding": 3, "is_polar": true, "nearest_neighbours_Å": {"Bi–F": 2.24, "Ca–F": 2.26, "Ag–F": 2.36}, "neighbours": {"Ag": "6 F (2 at 2.36, 2 at 2.51 and 2 at 2.53 Å) [AgF₆ octahedron, angles 72 to 107°]", "Ca": "6 F (4 at 2.26 and 2 at 2.28 Å) [CaF₆ octahedron, angles 75 to 101°]", "Bi": "6 F (2 at 2.24, 2 at 2.26 and 2 at 2.32 Å) [BiF₆ octahedron, angles 73 to 101°]", "F1": "1 Ca at 2.28 Å, 1 Bi at 2.32 Å and 1 Ag at 2.36 Å", "F2": "1 Ca at 2.26 Å, 1 Bi at 2.26 Å and 1 Ag at 2.51 Å", "F3": "1 Bi at 2.24 Å, 1 Ca at 2.26 Å and 1 Ag at 2.53 Å"}, "shortest_distances_of_other_pairs_Å": {"Ca–Bi": 3.67, "Ag–Ca": 3.7, "Ag–Bi": 3.71}, "lowest_mixture_of_other_formulas": [{"formula": "AgBi4F13", "space_group": "I-4", "share_of_atoms": 0.5, "formation_energy_eV_per_atom": -2.462, "structure_is_by_analogy": true}, {"formula": "CaF2", "space_group": "Fm-3m", "share_of_atoms": 0.333, "formation_energy_eV_per_atom": -4.245, "structure_is_from": "the Materials Project"}, {"formula": "AgF", "space_group": "P6_3/mmc", "share_of_atoms": 0.167, "formation_energy_eV_per_atom": -1.159, "structure_is_from": "our own calculations"}], "energy_above_that_mixture_meV_per_atom": 88}, "notes_on_the_results": {"notes": ["Through its 6 F, Ag shares edges with 1 Ca and 1 Bi, and corners with 4 Ca and 4 Bi. Through its 6 F, Ca shares edges with 1 Ag and 1 Bi, and corners with 4 Ag and 4 Bi. Through its 6 F, Bi shares edges with 1 Ag and 1 Ca, and corners with 4 Ag and 4 Ca.", "The AgF in the mixture lies 20 meV per atom below a measured form, which is in space group Fm-3m (COD 9008598).", "No moments survive from a start with parallel spins.", "The band gap is indirect, from a point near k = (0.29, 0.29, 0) to a point near k = (0.5, 0.04, 0.47). The least direct gap lies at a point near k = (0.5, 0.06, 0.5). Here k is in the reciprocal axes of the conventional cell."]}, "run_times": {"relaxation_and_ground_state": ["The learned potential PET-MAD, first guess at the structure, which DFT may not use (18 atoms): 11 s on 4 vCPUs (AMD EPYC).", "r²SCAN single point, 3 runs (18 atoms): from 13 s (18 k-points) to 33 s (128 k-points) on 4 vCPUs (AMD EPYC), summing to 72 s.", "r²SCAN relaxation (18 atoms, 32 k-points, 5 steps): 23 s on 4 vCPUs (AMD EPYC).", "r²SCAN single point with band energies (18 atoms, 32 k-points, bands at 44 k-points): 15 s on 16 vCPUs (AMD EPYC).", "r²SCAN single point with band energies, 2 runs (18 atoms, 32 k-points): 28 s (bands at 25 k-points) and 37 s (bands at 36 k-points) on 4 vCPUs (AMD EPYC).", "r²SCAN+SOC single point with band energies, 2 runs (18 atoms, 18 k-points): 22 s (bands at 14 k-points) and 27 s (with a search for the band edges over many further k-points) on 16 vCPUs (AMD EPYC).", "Together these used 28 vCPU-minutes."]}}